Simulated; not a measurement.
{"formula": "La3ZnGaSe7", "space_group": "P6_3", "property": "point defect", "of": {"defect": "Zn vacancy"}, "method": {"name": "HSE06 supercell at one k-point, with the atoms held where r²SCAN+rVV10 left them after a search in PBEsol, and corrected for its size", "program": "VASP 6.6.1, with our DFT code for the band gap and the permittivities, and pydefect 0.10.1 for the correction", "known_error": "This sort of defect wasn't checked systematically, but donors' levels deeper than 0.1 eV were 0.3 eV from measured ones on average, and anion vacancies' 0.5 eV; it binds localised holes less deeply than our study in r²SCAN, by up to 2 eV in the widest gaps."}, "notes": ["Charges from +2 to −2 were calculated, in a supercell of 48 atoms whose images lie 10.6 Å apart. There, at one mean-value k-point, away from Γ, VASP relaxed 27 defect structures with PBEsol, and then, with r²SCAN+rVV10, the best at each charge that the defect held. A relaxation stops, often at its first step in the second functional, once it is predicted to gain under 4 meV more in the first or 8 meV in the second, and that gain is counted. One that runs out of steps may have up to 50 meV left. The size correction (after Kumagai and Oba) uses a static permittivity of 15.5 to 16.6 by axis.", "VASP then ran HSE06 on six of the defect's structures and on the perfect cell, with the atoms held. Those are the states that were stable in r²SCAN or might become so, and the hybrid hasn't tested any other charge. The valence-band top is the perfect cell's highest level, moved by r²SCAN's step from its k-point to the true top, and the gap of 2.5 eV is HSE06's by our DFT code.", "The remaining notes are on the crystal's structure and ground state.", "The gap in r²SCAN+rVV10 is typically 20 to 30% too narrow, by our tests."], "caution": "Some of these results are doubtful; see the notes after them.", "structure": {"cell": {"a": 10.616, "c": 6.366}, "sites": [["La", "6c", 0.1458, 0.3744, 0], ["Zn", "2a", 0, 0, 0.4359], ["Ga", "2b", "1/3", "2/3", 0.5872], ["Se", "2b", "1/3", "2/3", 0.2146], ["Se", "6c", 0.0934, 0.5736, 0.7328], ["Se", "6c", 0.1007, 0.2547, 0.4677]], "relaxed_in": "r²SCAN+rVV10", "starting_structure": "a guess, made by putting other elements into another crystal's structure, and relaxing or resizing it with learned potentials"}, "values": {"host_band_gap_eV": 2.45, "stable_charges": [2, 1, 0, -2], "transition_levels": [{"charges": "+2/+1", "above_valence_band_eV": 0.19, "below_conduction_band_eV": 2.26}, {"charges": "+1/0", "above_valence_band_eV": 0.21, "below_conduction_band_eV": 2.25}, {"charges": "0/-2", "above_valence_band_eV": 0.54, "below_conduction_band_eV": 1.92}]}, "ground_state": {"method": "r²SCAN+rVV10", "program": "our DFT code", "energy_above_hull_meV_per_atom": 0, "magnetic_order": "none"}, "notes_on_the_results": {"notes": ["As the Fermi level rises through the gap, the defect's charge goes from +2 to +1, then 0, then −2. (+2/+1) lies 0.19 eV above the valence-band top and 2.26 eV below the conduction-band bottom. (+1/0) lies 0.21 eV above the valence-band top and 2.25 eV below the conduction-band bottom. (0/−2) lies 0.54 eV above the valence-band top and 1.92 eV below the conduction-band bottom. It takes more than one electron at once (negative U), and there the charge −1 lies 0.15 eV higher.", "Counting from the valence-band top, the study from r²SCAN+rVV10's energies, in the same gap, has (+2/+1) at 0.09 eV; (+1/0) at 0.22 eV; (0/−1) unsettled at 0.26 eV; (−1/−2) at 0.54 eV. That study's energy at a charge of −1 isn't plain r²SCAN's, whose self-interaction tends to spread a carrier. The trapped hole's energy is taken from its orbital, as calculated in the same structure without that carrier.", "At a charge of −2, one Zn atom nearby moves 1.8 Å, to lie between two empty sites, and then has 6 Se at 2.67 to 2.78 Å. At a charge of 0, one Se atom nearby moves 1.6 Å towards the site, and then has 1 Se at 2.41 Å and 1 Zn at 2.60 Å. At a charge of +1, with one unpaired electron and 80% of the atoms' spin on three Se, one Se atom nearby moves 2.5 Å, into the empty site, and then has 2 Se at 2.56 Å and 2 Zn at 2.61 to 2.75 Å. At a charge of +2, one Se atom nearby moves 2.3 Å, into the empty site, and then has 2 Se at 2.44 Å and 2 Zn at 2.77 to 2.83 Å.", "With self-interaction taken out, the study in r²SCAN traps a hole 0.54 eV from the valence-band top, at a charge of −1. Methods can differ by half an eV or more on such a carrier, even on one structure.", "At a charge of 0 or above, the vacancy's holes can bond the anions around it in many ways. So further starting structures brought those anions together, or moved one towards the empty site. The most promising new structures, if any, were also relaxed in r²SCAN+rVV10, and count where it finds them clearly lower. A still lower one isn't ruled out. Much of the conduction-band bottom lies on La, whose 4f levels r²SCAN+rVV10 misplaces, so the defect's levels are less sure than usual. That near the valence-band top, and at so high a charge, (+2/+1) may not lie in the gap at all, given the error of the correction for the cell's size.", "At a charge of +1 and +2 it has in effect become Se on Zn's site beside a vacancy of Se. No barrier to that change was calculated, so a plain vacancy may persist, with other levels. Only the nearest neighbours are listed, so longer bonds may be left out.", "The charge +1 is stable by only 0.01 eV, which is within this method's error, so it may not be stable at all. HSE06 often makes so wide a gap too narrow, by a few tenths of an eV or, in the widest, by over 2 eV, so levels may lie further from one edge or both than is given, and one just inside the true gap may be missed."]}, "run_times": {"this_property": ["Our DFT code, r²SCAN single point (24 atoms, 36 k-points): 31 s on 4 vCPUs (AMD EPYC).", "Our DFT code, r²SCAN single point (24 atoms, 96 k-points): 16 s on 16 vCPUs (AMD EPYC).", "Our DFT code, r²SCAN single point with band energies, 2 runs (24 atoms, 36 k-points): 29 s (bands at 37 k-points) and 53 s (bands at 55 k-points) on 16 vCPUs (AMD EPYC).", "Our DFT code, r²SCAN single point with band energies, 2 runs (24 atoms): 40 s (36 k-points, bands at 6 k-points) and 63 s (45 k-points, bands at 4 k-points) on 4 vCPUs.", "Our DFT code, HSE06 single point with band energies (24 atoms, 36 k-points, bands at 3 k-points): 8.3 min on 32 vCPUs (Intel Xeon).", "Our DFT code, r²SCAN DFPT Γ-point phonons, permittivity and Born charges with their ground state (24 atoms, 45 k-points, further k-points of its own for the field's response): 7.8 min on 16 vCPUs (Intel Xeon).", "pydefect, finite-size charge corrections, 36 runs: 2 to 5 s each on 4 vCPUs, summing to 94 s.", "Its runs, timed or not, include those on the perfect crystal, and the semilocal search for the defect's structures."]}}